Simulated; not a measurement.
{"defect": "a vacancy of Ti", "place": "2.3 Å inside the electrode from interface 1", "stack": "orthorhombic Hf₀.₅Zr₀.₅O₂ between TiN(111) electrodes with 5.6 more O per nm²", "series": ["A vacancy of Ti, in a stack of orthorhombic Hf₀.₅Zr₀.₅O₂ between TiN(111) electrodes with 5.6 more O per nm², by its depth"], "model": "The clean cell has 374 atoms and an area of 160 Å², with sides of 15.2 and 10.5 Å. It repeats the electrode and the oxide with no vacuum, so it's a shorted capacitor with two interfaces, whose outer planes of metal are 18.1 Å apart. The electrode is 7 atomic planes of rock-salt TiN(111), ending in Ti. It's strained by +1.6% and +1.3% in the plane, to fit the oxide, which has r²SCAN's lattice. The oxide has 9 O atoms beyond its formula for each interface. Its interior is polarised across the layers, from interface 2 towards interface 1, and its planes of Hf and Zr alternate. From interface 1 to 2, its planes of 12 cations have 20, 24, 25, 24, 24, 24 and 21 O atoms before, between and after them. The oxide's first layer at interface 1 is polarised the other way, which makes a head-to-head wall about 5 Å in, with an extra O atom. The learned potential PET-MAD annealed its faces from 2200 K, with springs that kept the electrode whole and the layers from mixing. r²SCAN took the lowest of 3 such stacks, tried 14 local disturbances on it (none of the last round lowered it by over 0.06 eV), and relaxed its atoms and period. It is one model, and a real interface has many structures. The Zr atoms at the head-to-head wall can trap electrons, which then count in the charge state of a defect beside them.", "method": "Plane-wave PAW DFT, with waves that fade out about a cutoff of 510 eV and end at 561, a shifted 2×2×1 k-mesh and 0.2 eV of Gaussian smearing, extrapolated to none. The meta-GGA r²SCAN relaxed all the atoms. The screened hybrid HSE06, the meta-GGA LAK and the GGA PBEsol are single points on its structures. Each functional's last run had a search for lower electronic states, and a free spin unless a note says otherwise. A hybrid gives the oxide the widest gap of these, and is the least suited to the metal. The learned potential PET-MAD relaxed 19 starts at this site. r²SCAN relaxed 1 of the resulting forms. Before r²SCAN's lowest form was chosen, another learned potential relaxed 64 distortions of the best so far, which gave no new form to try. The lattice is the clean stack's. Every formation energy includes r²SCAN's step to a 4×4×1 mesh, which is −0.03 eV. The oxide's band edges are its bulk's in the same functional, lined up by the potential at its inner atoms. The cell is neutral, so any charge on the defect comes from the electrodes, whose Fermi level sets it. Every value is for this cell's 6.3 × 10¹³ defects per cm², with no correction to a lone defect. Inside the oxide that density favours smaller charges, lowers a positive defect's levels and raises a negative one's. No value has vibrations or temperature.", "known_errors": "Against 10 measured barriers for electrons, in stacks with stoichiometric interfaces, HSE06 was 1.34 eV off on average (42% of their size), mostly too low. That failed our check, as it did no better between like cases than predicting no change. Against 8 measured barriers for electrons, in stacks with oxidised interfaces, HSE06 was 0.80 eV off on average (25% of their size), mostly too low. That failed our check, as it did no better between like cases than predicting no change. A defect's shift of the barrier had the measured sign in 9 of 9 cases in HSE06, as a median over sites, though 7 of those medians were under 0.1 eV. No formation energy or size of a shift was checked. Where this model's barriers differ from a real gate's, a defect inside the oxide can take another charge there, and its energy differs by about its charge times that. In r²SCAN, doubling the cell's area (at one k-point) lowered the formation energies of charged defects inside the oxide by 0.07 to 0.21 eV in HfO₂ (four cases, averaging 3.5% of their mean size) and by 0.4 to 0.5 eV in SiO₂ (three, 23%). It moved two in amorphous Al₂O₃ by −0.1 and +0.7 eV, the second of which had rebuilt the small cell's glass, and two at an interface by up to 0.06 eV. A harder search, from other random starts, agreed within 0.02 eV in 22 of 23 sampled cases, and lowered one O vacancy in a glass by 1.4 eV (23%). Both used only PET-MAD. Further starts from another learned potential lowered 5 of 50 cases by over 0.1 eV, by a median of 0.4 eV (19%) and up to 4.8, and the method says whether this case had those. No search annealed, so a lower form can still be missed, above all in a glass.", "notes": ["In LAK, r²SCAN and PBEsol the oxide's inner atoms hold a little charge at the Fermi level, in the tails of the electrode's states or in states of their own.", "The clean oxide has filled states of its own in its gap, 1.1 eV under the Fermi level in r²SCAN.", "With a free spin HSE06 makes a false magnet of this electrode (0.19 μB on its average atom), so its values here have no spin."], "conventions": "A formation energy exchanges atoms with hcp Ti. A solid element has its r²SCAN structure and no spin, and a hybrid's energy for a metal is a doubtful zero. Edges and peaks count from the Fermi level, and the near atoms' places from the defect, with z rising through the oxide from interface 1 to 2. The barrier runs from the Fermi level to the oxide's conduction edge. The bands' shift fades towards a far electrode because the two are shorted. The barrier's shift follows that of the bands back to the nearer interface, and a positive one raises the electrode's effective work function.", "the_site_in_the_clean_stack_in_r²SCAN": [{"atom": "Ti98", "bonds_angstrom": ["N 2.11", "N 2.11", "N 2.13", "N 2.14", "N 2.14", "N 2.15"], "bader_charge": 1.81}], "formation_energy_eV": {"HSE06": 2.88, "LAK": 2.39, "r²SCAN": 3.1, "PBEsol": 3.71}, "electron_barrier_of_the_clean_interface_eV": {"HSE06": 0.32, "LAK": 0.12, "r²SCAN": 0.15, "PBEsol": 0.09}, "shift_of_that_barrier_eV": {"HSE06": 0.03, "LAK": 0.02, "r²SCAN": 0.02, "PBEsol": 0.01}, "agreement_of_the_functionals": {"formation_energy": "the same sign in all, with a spread of 1.32 eV, or 44% of its mean size", "shift_of_the_barrier": "within 0.02 eV of zero in some, with a spread of 0.02 eV"}, "relaxed_structure": {"r²SCAN": {"bonds_angstrom": {"N119": {"Ti136": 2.0, "Ti140": 2.01, "Ti139": 2.07, "Ti100": 2.08, "Ti97": 2.11}, "N120": {"Ti140": 1.98, "Ti137": 2.04, "Ti99": 2.08, "Ti121": 2.1, "Ti82": 2.12}, "N116": {"Ti137": 1.96, "Ti136": 2.0, "Ti94": 2.06, "Ti95": 2.07, "Ti133": 2.11}, "N77": {"Ti60": 2.09, "Ti95": 2.09, "Ti99": 2.1, "Ti57": 2.11, "Ti56": 2.12}, "N80": {"Ti59": 2.07, "Ti82": 2.08, "Ti60": 2.1, "Ti43": 2.1, "Ti100": 2.11}, "N76": {"Ti97": 2.08, "Ti56": 2.09, "Ti55": 2.11, "Ti94": 2.11, "Ti59": 2.11}}, "distances_across_the_vacancy_angstrom": {"N119–N76": {"now": 3.09, "clean": 2.98}, "N116–N77": {"now": 3.1, "clean": 2.98}, "N119–N80": {"now": 3.1, "clean": 2.99}, "N116–N76": {"now": 3.1, "clean": 3.0}, "N120–N77": {"now": 3.11, "clean": 3.0}, "N119–N120": {"now": 3.14, "clean": 3.02}}, "largest_move_of_a_host_atom_angstrom": {"within 5 Å": 0.14, "beyond": 0.07}, "near_atoms_angstrom": {"N120": [1.54, 0.92, 1.28], "N80": [1.56, -0.92, -1.27], "N119": [0.0, -1.82, 1.25], "N116": [-1.6, 0.9, 1.24], "N77": [-0.01, 1.82, -1.26], "N76": [-1.59, -0.94, -1.25], "Ti140": [1.43, -0.81, 2.24], "Ti136": [-1.43, -0.83, 2.23], "Ti137": [-0.1, 1.68, 2.22], "Ti60": [1.46, 0.86, -2.39], "Ti56": [-1.5, 0.81, -2.38], "Ti59": [0.01, -1.7, -2.4], "Ti82": [2.94, -0.02, 0.0], "Ti99": [1.46, 2.58, 0.03], "Ti95": [-1.5, 2.57, 0.01], "Ti94": [-2.99, -0.04, 0.04], "Ti100": [1.49, -2.59, 0.01], "Ti97": [-1.52, -2.6, 0.01], "Ti139": [-0.08, -3.61, 2.3], "Ti121": [3.12, 1.8, 2.34], "Ti43": [3.03, -1.79, -2.5], "Ti57": [0.01, 3.54, -2.47], "Ti133": [-3.12, 1.82, 2.37], "Ti55": [-3.08, -1.8, -2.47]}}}, "electrons": {"HSE06": {"oxide_edges_nearest_the_defect_in_the_clean_stack_eV": {"valence": -5.24, "conduction": 0.32}, "bader_charges": {"N119": -1.78, "N120": -1.78, "N116": -1.77, "N77": -1.74, "N80": -1.74, "N76": -1.74}, "their_changes_from_the_clean_stack": {"N119": 0.15, "N120": 0.16, "N116": 0.17, "N77": 0.11, "N80": 0.12, "N76": 0.12}, "shift_of_the_oxide's_bands_eV_by_distance_from_that_interface": {"4 Å": 0.03, "6 Å": 0.02, "9 Å": 0.01, "12 Å": 0.01, "14 Å": 0.01}}, "LAK": {"oxide_edges_nearest_the_defect_in_the_clean_stack_eV": {"valence": -4.46, "conduction": 0.12}, "bader_charges": {"N119": -1.8, "N120": -1.81, "N116": -1.79, "N77": -1.76, "N80": -1.76, "N76": -1.76}, "their_changes_from_the_clean_stack": {"N119": 0.16, "N120": 0.17, "N116": 0.18, "N77": 0.11, "N80": 0.12, "N76": 0.12}, "spin_on_the_near_atoms_muB": 0.0, "shift_of_the_oxide's_bands_eV_by_distance_from_that_interface": {"4 Å": 0.02, "6 Å": 0.01, "9 Å": 0.01, "12 Å": 0.01, "14 Å": 0.0}}, "r²SCAN": {"oxide_edges_nearest_the_defect_in_the_clean_stack_eV": {"valence": -4.3, "conduction": 0.15}, "bader_charges": {"N119": -1.74, "N120": -1.74, "N116": -1.72, "N77": -1.7, "N80": -1.7, "N76": -1.7}, "their_changes_from_the_clean_stack": {"N119": 0.15, "N120": 0.16, "N116": 0.17, "N77": 0.11, "N80": 0.12, "N76": 0.12}, "spin_on_the_near_atoms_muB": 0.0, "shift_of_the_oxide's_bands_eV_by_distance_from_that_interface": {"4 Å": 0.02, "6 Å": 0.01, "9 Å": 0.01, "12 Å": 0.01, "14 Å": 0.0}}, "PBEsol": {"oxide_edges_nearest_the_defect_in_the_clean_stack_eV": {"valence": -3.78, "conduction": 0.09}, "bader_charges": {"N119": -1.64, "N120": -1.64, "N116": -1.63, "N77": -1.6, "N80": -1.6, "N76": -1.6}, "their_changes_from_the_clean_stack": {"N119": 0.14, "N120": 0.15, "N116": 0.16, "N77": 0.11, "N80": 0.11, "N76": 0.12}, "spin_on_the_near_atoms_muB": 0.0, "shift_of_the_oxide's_bands_eV_by_distance_from_that_interface": {"4 Å": 0.01, "6 Å": 0.01, "9 Å": 0.01, "12 Å": 0.0, "14 Å": 0.0}}}, "run_times": ["search of the defect's forms with the learned potential PET-MAD (373 atoms): 328 s on 16 vCPUs (AMD EPYC).", "relaxation with r²SCAN, 2 runs (373 to 374 atoms): 123 to 788 s each on 32 vCPUs (AMD EPYC, AMD EPYC 9755).", "single point with r²SCAN, 4 runs (373 to 374 atoms): 703 to 2,659 s each on 32 vCPUs (AMD EPYC, AMD EPYC 9755).", "relaxations with a learned potential, and not DFT (373 atoms): 10 s on one shared H100.", "single point with HSE06, 2 runs (374 atoms): 148 to 2,319 s each on one H200.", "single point with HSE06, with no result as it ran out of memory: 883 s on 60 vCPUs (Intel Xeon).", "single point with HSE06 (373 atoms): 153 s on one H100.", "single point with LAK, 2 runs (373 to 374 atoms): 1,137 to 3,208 s each on 32 vCPUs (AMD EPYC, AMD EPYC 9755).", "single point with PBEsol, 2 runs (373 to 374 atoms): 508 to 1,882 s each on 32 vCPUs (AMD EPYC, AMD EPYC 9755)."]}